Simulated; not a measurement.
{"title": "Further dissociation, on bare monoclinic ZrO₂(-111): first Si₂Cl₆ dissociates at its bond to SiCl₃; and in this step the fragment gives Cl to the face", "sort": "further dissociation", "process": "Steps of this sort occur in chemical vapour and atomic layer deposition. These molecules and this surface are one of many combinations that were calculated for comparison, and need not be a working process.", "equation": "SiCl₃* → SiCl₂* + Cl*", "notation": "A star marks what is bound to the surface. SiCl₃ is trichlorosilyl.", "surface": "bare monoclinic ZrO₂(-111), carrying the product of Si₂Cl₆ → SiCl₃* + SiCl₃*. Its Si atom is bonded to one O of the face's own", "molecules": ["Si₂Cl₆, hexachlorodisilane (HCDS)"], "series": [{"series": "on several surfaces: first Si₂Cl₆ dissociates at its bond to SiCl₃; and in this step the fragment gives Cl to the face", "what_changes": "the surface", "here": "bare monoclinic ZrO₂(-111)"}], "method": {"slab": "The slab was cut from the bulk crystal, with 3 trilayers, of which the lowest is held. Its back is bare and relaxed. The cell has r²SCAN+rVV10's own lattice constants. For this record DFT relaxed all but the 36 held atoms of the slab's 116 (Zr₃₆Si₂O₇₂Cl₆), in a periodic cell of 11.97 by 12.18 Å at 114° (1.33 nm²) that is 25 Å high.", "dft": "Plane-wave PAW DFT in our DFT code, with a cutoff of 540 eV (around which the plane waves fade out), the Γ point alone, Gaussian smearing of 0.01 eV and a dipole correction. Structures were converged on r²SCAN+rVV10's own forces, to 0.03 eV/Å unless a doubt says otherwise, by our optimiser, in which a learned potential only chooses the next point. Each energy is then a single point with a search for lower electronic states, magnetic ones included. The values in HSE06-D3(BJ), rev-vdW-DF2, RPBE and ωB97M-V are such single points on r²SCAN+rVV10's structures, and not those methods' own minima or saddles. RPBE has no dispersion term, so can put a state that dispersion binds, as it does a large adsorbed molecule, far too high.", "search": "Paths were searched with the potential PET-MAD (PET-MAD-S 1.6, learned from r²SCAN without spin), with D3(BJ) added. From 16 choices of reacting atoms it relaxed 191 poses with the bonds half made, tried to climb from 17 of them to saddles, and drove the bonds from 20 other starts, and found 13 paths, repeats included. The choices were of these sorts: towards a Zr atom bonded to one Cl and six O, with the Si brought to an O atom bonded to three Zr; towards a Zr atom bonded to six O, with the Si brought to an O atom bonded to three Zr. A second learned potential made 139 further searches for saddles. The path that is given began as the second potential's proposal. 5 of the lowest paths were then tried in DFT. The record gives one that runs downhill from the gas if there is one, and otherwise the lowest, preferring those without side reactions. Each saddle has a negative curvature in DFT, and was followed down on both sides. A lower path, or another reaction altogether, may exist.", "zero_point_terms": "They are harmonic, from the vibrations of 16 atoms at and around the reacting bonds, with all the others held. Each is for r²SCAN+rVV10's own states, and needn't suit a method whose value is between others.", "warnings": "The optimiser's points go through the program's interface for dynamics, which can warn of a trajectory's energy whenever the search jumps to an unrelated structure. A real change of electronic state at a given structure shows against its single point, and is then listed as a doubt."}, "known_errors": ["This sort of step hasn't been checked against measurements. Where 17 of our saddles' energies from the gas were set against experiments, mostly for small molecules on silicon and metals, r²SCAN+rVV10 was off by 0.38 eV on average (70% of their mean size), and too low in 16. On the same structures the error was 0.30 eV (55%) in rev-vdW-DF2, 0.28 eV (51%) in RPBE.", "In 97 random steps of this kind, searched with one potential, a second search with twice the tries found a path more than 0.1 eV lower, or one with no barrier, in 16, where barriers averaged 0.9 eV. Three slower ones hadn't ended, and neither search can find a mechanism that wasn't among its routes.", "On our structures, mostly of non-metals, VASP's single points repeated 133 of r²SCAN+rVV10's barriers to 0.008 eV on average (1% of their mean size), and 159 reaction energies to 0.012 eV (1%). A finer k-mesh moved such values by under 0.01 eV on average (under 1%), and by 0.17 eV at most.", "Energies are electronic ones, extrapolated to no smearing, with no zero-point, thermal or entropy terms and no spin–orbit coupling. They hold for this slab and coverage, and the slab's size wasn't varied for this case."], "doubts": ["Some of these results are doubtful; see the notes after them."], "reacting_bonds": {"site_and_mechanism": "towards a Zr atom bonded to six O, with the Si brought to an O atom bonded to three Zr", "bonds_to_form": ["Cl116–Zr99", "Si109–O94"], "bonds_to_break": ["Si109–Cl116"]}, "outcome": "One saddle was found on the path.", "values": [{"quantity": "barrier, for a part of the step", "definition": "The energy of the saddle less that of the surface before the step.", "eV": {"r²SCAN+rVV10": 0.77, "HSE06-D3(BJ)": 0.74, "rev-vdW-DF2": 0.76, "RPBE": 1.04, "ωB97M-V": 0.79}, "agreement": "The slab's 4 methods with dispersion span 0.05 eV, or 6% of r²SCAN+rVV10's value.", "zero_point_term_to_add_eV": {"r²SCAN+rVV10": -0.01}}, {"quantity": "reverse barrier, for a part of the step", "definition": "The energy of the saddle less that of the path's end.", "eV": {"r²SCAN+rVV10": 0.99, "HSE06-D3(BJ)": 0.99, "rev-vdW-DF2": 0.83, "RPBE": 0.74, "ωB97M-V": 1.01}, "agreement": "The slab's 4 methods with dispersion span 0.18 eV, or 18% of r²SCAN+rVV10's value.", "zero_point_term_to_add_eV": {"r²SCAN+rVV10": -0.04}}, {"quantity": "reaction energy", "definition": "The energy of the path's end less that of the surface before the step. It's negative where the step releases energy. The product is the minimum in which this path ends, and may not be the lowest.", "eV": {"r²SCAN+rVV10": -0.21, "HSE06-D3(BJ)": -0.25, "rev-vdW-DF2": -0.07, "RPBE": 0.3, "ωB97M-V": -0.22}, "agreement": "The slab's 4 methods with dispersion agree on the sign, and span 0.18 eV, or 86% of r²SCAN+rVV10's value. RPBE, without dispersion, has the opposite sign to r²SCAN+rVV10.", "zero_point_term_to_add_eV": {"r²SCAN+rVV10": 0.03}}, {"quantity": "reaction energy to the lowest product found", "definition": "The same equation's energy, to the lowest product of a separate search over sites and conformers, which a learned potential proposed and DFT relaxed. No path to that product was calculated. This case's series take this value. Its route or site, before it relaxed: towards a Zr atom bonded to six O, with the Si brought to an O atom bonded to three Zr. In it Zr91 is bonded to O87, O70, O103, O101, O79 and Cl114; O94 is bonded to Si109 and Zr89; Si109 is bonded to O94, O107, Cl116 and Cl115; Cl114 is bonded to Zr91, Zr82 and Zr97.", "eV": {"r²SCAN+rVV10": -0.4, "HSE06-D3(BJ)": -0.46, "rev-vdW-DF2": -0.26, "RPBE": 0.08, "ωB97M-V": -0.45}, "agreement": "The slab's 4 methods with dispersion agree on the sign, and span 0.20 eV, or 50% of r²SCAN+rVV10's value. RPBE, without dispersion, has the opposite sign to r²SCAN+rVV10."}], "notes": ["Where two minima follow each other on the path, the saddle between them wasn't located. They can differ in conformation or in bonding.", "No rate is given, since the barrier or the vibrations that were calculated don't support one."], "states": {"about": "All of these are r²SCAN+rVV10's, unless a key names another method. An atom's number is its place in the cell, and a bonded neighbour is any atom within about 1.3 times the sum of the covalent radii, which at a saddle can be a mere contact. Energies count from the surface before the step, with any arriving gas far away. An imaginary wavenumber is from DFT's curvature along a direction that the optimiser's model gave, so its size is a lower limit. A slab's gap and edges are those of the whole thin slab at its k-points, surface states and underside included, so they aren't the material's own. The dipole is the whole cell's, and is positive where its positive end is on top.", "in_order": [{"state": "the surface before the step", "is": "a minimum", "energy_eV": 0.0, "lengths_Å": {"Cl116–Zr99": 5.17, "Si109–O94": 3.42, "Si109–Cl116": 2.03}, "bonded_neighbours_Å": {"O94": "Zr89 2.08, Zr97 2.12, Zr91 2.21", "Zr99": "O106 1.99, O75 2.00, O96 2.15, O105 2.23, O102 2.25, O78 2.26", "Si109": "O107 1.59, Cl115 2.01, Cl116 2.03, Cl114 2.06", "Cl116": "Si109 2.03"}, "bader_charges_e": {"O94": -1.33, "Zr99": 2.65, "Si109": 3.12, "Cl116": -0.77}, "gap_eV": {"r²SCAN+rVV10": 3.22, "HSE06-D3(BJ)": 4.04}, "band_edges_from_the_vacuum_eV": {"r²SCAN+rVV10": {"highest_filled": -6.43, "lowest_empty": -3.22}, "HSE06-D3(BJ)": {"highest_filled": -6.9, "lowest_empty": -2.85}}, "dipole_e_Å": -0.34}, {"state": "the path's start", "is": "a minimum", "energy_eV": 0.0, "lengths_Å": {"Cl116–Zr99": 5.14, "Si109–O94": 3.41, "Si109–Cl116": 2.03}}, {"state": "the saddle", "is": "a saddle", "energy_eV": 0.77, "lengths_Å": {"Cl116–Zr99": 4.3, "Si109–O94": 2.14, "Si109–Cl116": 2.13}, "angles_deg": {"Si109–Cl116–Zr99": 132, "Cl116–Si109–O94": 80}, "imaginary_wavenumber_per_cm": 190, "bonded_neighbours_Å": {"O94": "Si109 2.14, Zr89 2.17, Zr97 2.20, Zr91 2.42", "Zr99": "O106 1.99, O75 2.00, O96 2.15, O102 2.21, O105 2.24, O78 2.26", "Si109": "O107 1.63, O94 2.14, Cl114 2.08, Cl115 2.08, Cl116 2.13", "Cl116": "Si109 2.13, Zr89 2.81"}, "bader_charges_e": {"O94": -1.41, "Zr99": 2.65, "Si109": 3.08, "Cl116": -0.75}, "gap_eV": {"r²SCAN+rVV10": 3.17, "HSE06-D3(BJ)": 4.0}, "dipole_e_Å": -0.59, "other_bonds_since_the_reactants": "Zr89–Cl116 formed"}, {"state": "intermediate 1", "is": "a minimum", "energy_eV": 0.63, "lengths_Å": {"Cl116–Zr99": 4.13, "Si109–O94": 1.74, "Si109–Cl116": 2.36}, "other_bonds_since_the_reactants": "Zr89–Cl116 formed"}, {"state": "the path's end", "is": "a minimum", "energy_eV": -0.21, "lengths_Å": {"Cl116–Zr99": 2.81, "Si109–O94": 1.62, "Si109–Cl116": 3.89}, "bonded_neighbours_Å": {"O94": "Si109 1.62, Zr89 2.16, Zr97 2.69", "Zr99": "O106 2.01, O75 2.07, O96 2.16, O102 2.22, O105 2.24, O78 2.26, Cl116 2.81", "Si109": "O107 1.61, O94 1.62, Cl115 2.00, Cl114 2.07, Zr97 2.88", "Cl116": "Zr89 2.64, Zr99 2.81"}, "bader_charges_e": {"O94": -1.56, "Zr99": 2.67, "Si109": 3.17, "Cl116": -0.69}, "gap_eV": {"r²SCAN+rVV10": 3.15, "HSE06-D3(BJ)": 3.97}, "dipole_e_Å": -0.51, "other_bonds_since_the_reactants": "Zr89–Cl116 formed, and Zr91–O94 and O94–Zr97 parted"}]}, "structures": {"about": "Positions in Å of the reacting groups and the atoms that hold them, with the vacuum along +z. The slab is periodic in its plane, so two bonded atoms may be printed a cell apart. The minima and saddles are r²SCAN+rVV10's.", "the path's start": "O75 11.73 2.88 12.29; O78 8.89 3.65 12.65; Zr89 7.67 2.06 13.38; Zr91 4.51 3.30 13.65; O94 5.74 1.47 13.90; O96 12.11 5.25 13.91; Zr97 4.35 -0.13 13.85; Zr99 10.77 3.57 13.90; O102 9.56 1.71 14.23; O105 9.66 5.46 14.33; O106 12.28 2.64 14.79; O107 6.12 -1.07 14.90; Si109 6.25 -0.74 16.44; Cl114 4.41 0.10 16.87; Cl115 6.56 -2.35 17.61; Cl116 7.69 0.65 16.80", "the saddle": "O75 11.76 2.92 12.26; O78 8.90 3.66 12.66; Zr89 7.73 2.07 13.44; Zr91 4.51 3.35 13.67; O94 5.82 1.40 14.23; O96 12.13 5.28 13.92; Zr97 4.32 -0.17 13.83; Zr99 10.81 3.59 13.88; O102 9.68 1.70 14.12; O105 9.67 5.46 14.33; O106 12.32 2.66 14.76; O107 6.18 -0.95 14.88; Si109 6.36 0.26 15.96; Cl114 4.44 0.55 16.72; Cl115 7.29 -0.81 17.49; Cl116 7.61 1.96 16.24", "the path's end": "O75 11.76 2.88 12.32; O78 8.97 3.67 12.66; Zr89 7.87 2.10 13.49; Zr91 4.49 3.46 13.62; O94 6.22 1.39 14.69; O96 12.14 5.28 13.93; Zr97 4.28 -0.26 13.84; Zr99 10.78 3.59 14.00; O102 9.82 1.59 13.98; O105 9.72 5.55 14.26; O106 12.38 2.67 14.80; O107 6.13 -1.11 14.94; Si109 6.32 0.23 15.82; Cl114 4.52 0.32 16.84; Cl115 7.88 0.25 17.07; Cl116 8.53 3.41 15.69"}, "notes_on_the_results": {"doubts": ["Si109–Cl116 parted between intermediate 1 and the path's end, where no saddle was located, so the saddles given are those of other parts of the step."]}, "run_times": ["search for the lowest product with the learned potential PET-MAD and D3(BJ), 2 runs (116 atoms): 471 to 581 s each on 16 vCPUs (AMD EPYC).", "first guesses at the step's saddles with the learned potential PET-MAD and D3(BJ), 2 runs (116 atoms): 345 to 653 s each on 16 vCPUs (AMD EPYC, Intel Xeon).", "relaxations with a learned potential, and not DFT, 2 runs (116 atoms): 35 to 67 s each on one shared H100.", "checks of the proposed structures with the learned potential PET-MAD and D3(BJ), 3 runs (116 atoms): 30 to 74 s each on 8 vCPUs (AMD EPYC, Intel Xeon).", "r²SCAN+rVV10 relaxation in our DFT code, with the learned potential PET-MAD choosing the steps, 9 runs (108 to 116 atoms): 51 to 249 s each on 16 vCPUs (AMD EPYC, Intel Xeon).", "r²SCAN+rVV10 single point in our DFT code, with a search for lower electronic states, 13 runs (108 to 116 atoms): 62 to 410 s each on 16 vCPUs (AMD EPYC, AMD EPYC 9755, Intel Xeon).", "r²SCAN+rVV10 relaxation of a molecule in our DFT code, with the learned potential PET-MAD choosing the steps (8 atoms): 18 s on 8 vCPUs (AMD EPYC).", "r²SCAN+rVV10 single point of a molecule in our DFT code, with a search for lower electronic states (8 atoms): 25 s on 8 vCPUs (AMD EPYC).", "search for the step's paths with the learned potential PET-MAD and D3(BJ) (116 atoms): 4,085 s on 16 vCPUs (AMD EPYC).", "searches for saddles and their ends with a learned potential, and not DFT, 3 runs (116 atoms): 17 to 198 s each on one shared H100.", "turning groups about their bonds, with no energies: 2 s on 4 vCPUs (Intel Xeon).", "r²SCAN+rVV10 search for saddles and their ends in our DFT code, with the learned potential PET-MAD choosing the steps (116 atoms): 2,864 s on 16 vCPUs (Intel Xeon).", "rev-vdW-DF2 single point in our DFT code, with a search for lower electronic states, 2 runs (116 atoms): 45 to 52 s each on 16 vCPUs (AMD EPYC).", "RPBE single point in our DFT code, with a search for lower electronic states, 2 runs (116 atoms): 31 to 67 s each on 16 vCPUs (AMD EPYC, Intel Xeon).", "HSE06-D3(BJ) single point in our DFT code, with a search for lower electronic states, 2 runs (116 atoms): 20 to 21 s each on one H100.", "ωB97M-V single point in our DFT code, with a search for lower electronic states, 2 runs (116 atoms): 34 to 37 s each on one H100.", "rev-vdW-DF2 single points on 2 structures in our DFT code, with a search for lower electronic states (116 atoms): 94 s on 16 vCPUs (AMD EPYC).", "RPBE single points on 2 structures in our DFT code, with a search for lower electronic states (116 atoms): 97 s on 16 vCPUs (AMD EPYC).", "HSE06-D3(BJ) single points on 2 structures in our DFT code, with a search for lower electronic states (116 atoms): 40 s on one H100.", "ωB97M-V single points on 2 structures in our DFT code, with a search for lower electronic states (116 atoms): 74 s on one H100.", "r²SCAN+rVV10 force constants by finite differences in our DFT code, 3 runs (116 atoms): 623 to 1,896 s each on 16 vCPUs (AMD EPYC, Intel Xeon)."]}